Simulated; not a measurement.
{"formula": "Sr3SiCl2", "space_group": "Immm", "property": "effective masses", "method": {"name": "r²SCAN+rVV10 without spin–orbit coupling or phonons, as the bare bands' conductivity masses, averaged over each edge's carriers at 300 K", "program": "The DFT code and BoltzTraP2 26.3.1", "known_error": "Our tests don't cover masses that fail their checks, or that are from a gap under 0.1 eV."}, "caution": "Some of these results are doubtful; see the notes after them.", "values": {"electron_mass_mₑ": null, "hole_mass_mₑ": null}, "structure": {"cell": {"a": 4.531, "b": 6.138, "c": 13.209}, "sites": [["Sr", "2a", 0, 0, 0], ["Sr", "4i", 0, 0, 0.3466], ["Si", "2d", 0.5, 0, 0.5], ["Cl", "4j", 0.5, 0, 0.1732]], "relaxed_in": "r²SCAN+rVV10", "starting_structure": "a calculated one, made by putting other elements into a structure from the Materials Project or the Crystallography Open Database and relaxing it with the learned potential PET-OMat"}, "ground_state": {"method": "r²SCAN+rVV10", "program": "dft", "energy_above_hull_meV_per_atom": 32, "magnetic_order": "none"}, "notes_on_the_results": {"notes": ["Carrier masses, by BoltzTraP2 on the DFT code's bands in r²SCAN+rVV10 without spin–orbit coupling, whose gap is 0.06 eV. They are averaged over the carriers in all of a band edge's valleys at 300 K, with one relaxation time. Below, k is in the reciprocal axes of the conventional cell. The figures in these notes are only a guide, and aren't given as values.", "Electrons, whose edge lies at the zone-boundary point k = (0, 0, 1): 0.22 mₑ along a, 0.44 along c and 0.57 along b, with a harmonic mean of 0.35. Their density-of-states mass, with all bands and valleys, is 0.58 mₑ. At the edge's own wavevector, the next band lies 1.60 eV higher. Among the states within 0.1 eV of the edge, that vertical distance falls to about 0.63 eV.", "Holes, whose edge lies at Γ: 0.17 mₑ along a, 1.26 along b and 3.18 along c, with a harmonic mean of 0.44. Their density-of-states mass, with all bands and valleys, is 0.75 mₑ. At the edge's own wavevector, the next band lies 0.72 eV lower. Among the states within 0.1 eV of the edge, that vertical distance falls to about 0.59 eV.", "With a gap under 0.1 eV the masses are unsure, since a slight error in the levels could close it, or change a light mass greatly.", "The remaining notes are on the crystal's structure and ground state.", "In r²SCAN+rVV10, a gap as narrow as this crystal's is often half the real one, or less."]}, "run_times": {"this_property": ["r²SCAN+rVV10 single point with band energies (6 atoms, 243 k-points, bands at 65 k-points): 17 s on 4 vCPUs (Intel Xeon).", "r²SCAN+rVV10 single point with band energies, 5 runs (6 atoms, 243 k-points): from 5 s (bands at 254 k-points) to 10 s (bands at 320 k-points) on 16 vCPUs, summing to 34 s.", "BoltzTraP2, band interpolation and Boltzmann transport (6 atoms, 3 bands, 742 irreducible k-points): 26 s on 4 vCPUs (AMD EPYC).", "Together these used 12 vCPU-minutes."]}}